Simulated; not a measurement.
{"formula": "CaGe(BO3)2", "space_group": "R-3", "property": "infrared spectrum", "method": {"name": "r²SCAN, from the harmonic vibrations at Γ and the Born charges", "program": "dft", "known_error": "In our tests of r²SCAN on 200 measured infrared and Raman lines of 41 crystals, half of the frequencies were within 1.6% and nine in ten within 7%, soft ones worst, but no intensity was compared with a measurement."}, "notes": ["By symmetry, the optical modes are 4Ag + 4Eg, seen in Raman spectra alone; and 5Au + 5Eu, seen in infrared spectra alone.", "Only a few kinds of bond are examined in naming a mode's motion, so it may also stretch others.", "The lines are at their harmonic, transverse frequencies. Stability away from Γ wasn't calculated. Intensities are areas, averaged over directions and for a mole of the formula as it's written. A relative one has the largest as 100, and is null where symmetry forbids the line. Brackets give the direction of the field that is absorbed. Only the main shares of the kinetic energy are given.", "The remaining notes are on the crystal's structure and ground state.", "The gap in r²SCAN is typically 20 to 30% too narrow, by our tests."], "values": {"infrared_active_lines": 10, "strongest_line_cm-1": 1246, "its_intensity_km_per_mol": 5186, "total_intensity_km_per_mol": 8461, "highest_polar_longitudinal_frequency_cm-1": 1413, "lines": [{"frequency_cm-1": 187, "symmetry": "Eu (⊥ c)", "relative_intensity": 6, "raman_active": false, "kinetic_energy": "Ca 69%, O 23%"}, {"frequency_cm-1": 226, "symmetry": "Au (∥ c)", "relative_intensity": 7, "raman_active": false, "kinetic_energy": "Ca 56%, O 42%"}, {"frequency_cm-1": 231, "symmetry": "Eg", "relative_intensity": null, "raman_active": true, "kinetic_energy": "O 90%", "motion": "shifts BO₃ groups"}, {"frequency_cm-1": 291, "symmetry": "Eu (⊥ c)", "relative_intensity": 7, "raman_active": false, "kinetic_energy": "O 62%, Ge 28%"}, {"frequency_cm-1": 325, "symmetry": "Ag", "relative_intensity": null, "raman_active": true, "kinetic_energy": "O 91%", "motion": "turns BO₃ groups"}, {"frequency_cm-1": 352, "symmetry": "Au (∥ c)", "relative_intensity": 0, "raman_active": false, "kinetic_energy": "Ge 42%, O 32%, Ca 24%"}, {"frequency_cm-1": 400, "symmetry": "Eu (⊥ c)", "relative_intensity": 25, "raman_active": false, "kinetic_energy": "O 59%, Ge 32%", "motion": "stretches Ge–O"}, {"frequency_cm-1": 409, "symmetry": "Au (∥ c)", "relative_intensity": 4, "raman_active": false, "kinetic_energy": "O 57%, Ge 24%, B 17%", "motion": "stretches Ge–O"}, {"frequency_cm-1": 412, "symmetry": "Eg", "relative_intensity": null, "raman_active": true, "kinetic_energy": "O 94%", "motion": "turns BO₃ groups"}, {"frequency_cm-1": 462, "symmetry": "Ag", "relative_intensity": null, "raman_active": true, "kinetic_energy": "O 70%, B 30%", "motion": "shifts BO₃ groups"}, {"frequency_cm-1": 663, "symmetry": "Eg", "relative_intensity": null, "raman_active": true, "kinetic_energy": "O 93%", "motion": "bends BO₃ groups"}, {"frequency_cm-1": 683, "symmetry": "Eu (⊥ c)", "relative_intensity": 3, "raman_active": false, "kinetic_energy": "O 89%", "motion": "bends BO₃ groups"}, {"frequency_cm-1": 731, "symmetry": "Au (∥ c)", "relative_intensity": 11, "raman_active": false, "kinetic_energy": "B 71%, O 28%", "motion": "bends BO₃ groups"}, {"frequency_cm-1": 752, "symmetry": "Ag", "relative_intensity": null, "raman_active": true, "kinetic_energy": "B 61%, O 39%", "motion": "bends BO₃ groups"}, {"frequency_cm-1": 978, "symmetry": "Au (∥ c)", "relative_intensity": 0, "raman_active": false, "kinetic_energy": "O 99%", "motion": "stretches B–O symmetrically"}, {"frequency_cm-1": 979, "symmetry": "Ag", "relative_intensity": null, "raman_active": true, "kinetic_energy": "O 100%", "motion": "stretches B–O symmetrically"}, {"frequency_cm-1": 1241, "symmetry": "Eg", "relative_intensity": null, "raman_active": true, "kinetic_energy": "B 76%, O 24%", "motion": "stretches B–O antisymmetrically"}, {"frequency_cm-1": 1246, "symmetry": "Eu (⊥ c)", "relative_intensity": 100, "raman_active": false, "kinetic_energy": "B 74%, O 26%", "motion": "stretches B–O antisymmetrically"}]}, "structure": {"cell": {"a": 4.708, "c": 15.637}, "sites": [["Ca", "3a", 0, 0, 0], ["Ge", "3b", 0, 0, 0.5], ["B", "6c", 0, 0, 0.2335], ["O", "18f", 0.0207, 0.4013, 0.9042]], "relaxed_in": "r²SCAN", "starting_structure": "a calculated one, made by putting other elements into a structure from the Materials Project or the Crystallography Open Database and relaxing it with the learned potential PET-OMat"}, "ground_state": {"method": "r²SCAN", "program": "dft", "energy_above_hull_meV_per_atom": 6, "magnetic_order": "none"}, "notes_on_the_results": {"notes": ["The Born charges, as means over directions and each element's atoms, are 2.55 for Ca, 4.09 for Ge, 2.20 for B and −1.84 for O. A line's dipole needn't follow from the mean Born charges, since their principal values run from 0.82 to 2.89 for B and from −2.66 to −1.15 for O."]}, "run_times": {"this_property": ["r²SCAN DFPT Γ-point phonons, permittivity and Born charges with their ground state (10 atoms, 100 k-points, further k-points of its own for the field's response): 17 s on 4 vCPUs (Intel Xeon 6975P-C)."]}}